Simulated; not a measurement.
{"formula": "TiNbAlC", "space_group": "P-6m2", "property": "plasma frequency and Fermi velocity", "method": {"name": "r²SCAN", "program": "The DFT code and BoltzTraP2 26.3.1", "known_error": "In our tests on 28 metals, its plasma frequencies missed the measured ones by 13% in the median and were mostly too high, most of all in the magnets Fe and FeSn, at 1.7 and 2.6 times the measured."}, "notes": ["BoltzTraP2 interpolated the bands from 144 irreducible k-points. The sums over the Fermi surface are at 300 K, without spin–orbit coupling. The plasma frequency is Drude's, unscreened. All electrons are taken to have one mean free path λ, which isn't calculated. Correlations that make electrons heavier are left out."], "structure": {"cell": {"a": 3.069, "c": 13.878}, "sites": [["Ti", "2g", 0, 0, 0.3372], ["Nb", "2h", "1/3", "2/3", 0.1628], ["Al", "1a", 0, 0, 0], ["Al", "1d", "1/3", "2/3", 0.5], ["C", "2i", "2/3", "1/3", 0.256]], "relaxed_in": "r²SCAN", "starting_structure": "a calculated one from the Open Quantum Materials Database"}, "values": {"plasma_frequency_eV": 3.2, "rms_fermi_velocity_1e5_m_per_s": 4.21, "resistivity_times_mean_free_path_1e-16_ohm_m2": 21.9, "lowest_plasma_frequency_eV": 2.52, "highest_plasma_frequency_eV": 3.49, "resistivity_times_mean_free_path_along_best_axis_1e-16_ohm_m2": 20.4, "resistivity_times_mean_free_path_along_worst_axis_1e-16_ohm_m2": 25.6}, "ground_state": {"method": "r²SCAN", "program": "dft", "energy_above_hull_meV_per_atom": 0, "magnetic_order": "none"}, "notes_on_the_results": {"notes": ["The plasma frequency is 3.49 eV in the ab plane and 2.52 along c, with a root mean square of 3.20. On their own k-mesh, these sums have 0.31 states per eV and atom at the Fermi level.", "The resistivity times λ is 20.4 × 10⁻¹⁶ Ω m² in the ab plane and 25.6 along c, with a harmonic mean of 21.9."]}, "run_times": {"this_property": ["r²SCAN single point with band energies, 2 runs (8 atoms, 507 k-points): 16 s (bands at 81 k-points) and 21 s (bands at 144 k-points) on 4 vCPUs (AMD EPYC).", "r²SCAN single point with band energies (8 atoms, 507 k-points, bands at 320 k-points): 10 s on 16 vCPUs (AMD EPYC).", "BoltzTraP2, band interpolation and Boltzmann transport, 2 runs (8 atoms, 5 bands): 5 s (81 irreducible k-points) and 5 s (144 irreducible k-points) on 4 vCPUs (AMD EPYC).", "Together these used 5.8 vCPU-minutes."]}}